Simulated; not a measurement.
{"formula": "Mg2Te2O7", "space_group": "Cm", "property": "piezoelectric response", "method": {"name": "r²SCAN, from the Berry phases and stresses of strained cells, the Born charges and the vibrations at Γ, at 0 K", "program": "dft", "known_error": "In our tests of r²SCAN on three crystals like wurtzite, d₃₃ was 2 to 20% from the measured one, and a soft crystal's coefficients, or those whose electrons' and atoms' parts largely cancel, can be much further off."}, "notes": ["The coefficients are the independent ones of one domain, in Voigt's notation, with x along a and y in the plane of a and b. e is for a held strain, and d for a free crystal. Both change sign in the inverted crystal.", "The values leave out spin–orbit coupling.", "The remaining notes are on the crystal's structure and ground state.", "The gap in r²SCAN is typically 20 to 30% too narrow, by our tests."], "structure": {"cell": {"a": 6.773, "b": 8.132, "c": 5.298, "beta": 96.07}, "sites": [["Mg", "4b", 0, 0.1984, 0], ["Te", "2a", 0.2654, 0, 0.567], ["Te", "2a", 0.7218, 0, 0.371], ["O", "2a", 0.0524, 0, 0.3054], ["O", "2a", 0.0801, 0, 0.8094], ["O", "2a", 0.4293, 0, 0.2801], ["O", "4b", 0.2349, 0.3285, 0.1356], ["O", "4b", 0.386, 0.1922, 0.6793]], "relaxed_in": "r²SCAN", "starting_structure": "a calculated one from the Alexandria database"}, "values": {"largest_longitudinal_e_C_per_m2": null, "largest_longitudinal_d_pC_per_N": null, "largest_shear_d_pC_per_N": null, "size_of_hydrostatic_d_pC_per_N": null, "largest_longitudinal_g_mV_m_per_N": null, "largest_thickness_coupling_k2_percent": null, "largest_shear_thickness_coupling_k2_percent": null, "largest_clamped_film_e31f_C_per_m2": null, "largest_harvesting_figure_GPa": null, "e_C_per_m2": null, "d_pC_per_N": null}, "ground_state": {"method": "r²SCAN", "program": "dft", "energy_above_hull_meV_per_atom": 59, "magnetic_order": "none"}, "notes_on_the_results": {"notes": ["No reliable coefficients were found. With the atoms free, the lowest eigenvalue of the elastic constants, which counts a shear's constant twice, is −24.0 GPa, and still −10.1 GPa with the vibrations and strains stiffened by their likely error, so in this method the structure is mechanically unstable. The lowest eigenvalue belongs to a strain in the proportions ε₄ = 1, ε₆ = −0.5, with x along a and y in the plane of a and b. What the strained cells gave in r²SCAN follows. Those numbers are for a cell that is held in this shape, and don't count as results. Elastic constants, with the atoms free and no field: C₁₁ = 202, C₁₂ = 53.2, C₁₃ = 55.0, C₂₂ = 116, C₂₃ = 33.0, C₃₃ = 135, C₄₄ = −2.5, C₅₅ = 47.6, C₆₆ = 33.4, C₁₅ = 3.0, C₂₅ = 14.8, C₃₅ = −2.0 and C₄₆ = 20.7 GPa. Piezoelectric stress coefficients, with x along a and y in the plane of a and b: e₁₁ = −1.42, e₁₂ = 0.44, e₁₃ = 0.06, e₁₅ = 0.16, e₂₄ = −1.29, e₂₆ = 0.38, e₃₁ = −0.08, e₃₂ = −0.55, e₃₃ = −0.78 and e₃₅ = −0.32 C/m²."]}, "run_times": {"this_property": ["r²SCAN DFPT Γ-point phonons, permittivity and Born charges with their ground state (11 atoms, 75 k-points, further k-points of its own for the field's response): 18 s on 16 vCPUs (AMD EPYC).", "r²SCAN single point with Berry-phase polarisation, 9 runs (11 atoms, 5×5×5 k-mesh): 29 to 43 s each on 4 vCPUs (Intel Xeon), summing to 5.2 min.", "Together these used 26 vCPU-minutes."]}}